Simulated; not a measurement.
{"formula": "YCuSe2", "space_group": "P1", "property": "Bader charges", "method": {"name": "r²SCAN, with Bader's analysis of the density", "program": "our DFT code", "known_error": "In our tests on over 100 crystals, our DFT code's and VASP's mean charges of an element differed by 0.01 e in the median, and by about 0.3 e at most, in perchlorates, where our DFT code's match a calculation with all the electrons."}, "notes": ["Sites are numbered by element in the order of the structure's list, and are given only where an element's atoms differ by 0.05 e or more.", "A Bader charge is not an oxidation state: in a salt it's usually smaller, and in an alloy it also counts how the atoms share the space.", "Our own script averages the atoms' charges, and gives any maximum of the density on a bond between two like atoms of a non-metal or metalloid to those atoms.", "The remaining notes are on the crystal's structure and ground state.", "r²SCAN puts Cu's and Ag's filled d levels too high, so such a compound's gap is typically 0.6 to 1.1 eV too narrow, and can close."], "caution": "The crystal's structure or ground state is in some doubt; see the notes after the results.", "structure": {"cell": {"a": 5.725, "b": 5.729, "c": 7.041, "alpha": 111.76, "beta": 113.81, "gamma": 90.73}, "sites": [["Y", "1a", 0, 0, 0], ["Y", "1a", 0.2425, 0.7352, 0.5023], ["Cu", "1a", 0.5624, 0.0423, 0.3705], ["Cu", "1a", 0.5679, 0.3037, 0.867], ["Se", "1a", 0.0061, 0.5066, 0.0196], ["Se", "1a", 0.2456, 0.2298, 0.4907], ["Se", "1a", 0.4958, 0.9825, 0.9912], ["Se", "1a", 0.7534, 0.7447, 0.5186]], "relaxed_in": "r²SCAN", "starting_structure": "a calculated one from the Alexandria database"}, "values": {"mean_charges_e": {"Y": 1.95, "Cu": 0.36, "Se": -1.15}, "charges_of_unlike_sites_e": {"Se1": -1.18, "Se2": -1.12, "Se3": -1.14, "Se4": -1.18}, "mean_basin_volumes_Å3": {"Y": 15.0, "Cu": 16.5, "Se": 32.4}}, "ground_state": {"method": "r²SCAN", "program": "our DFT code", "energy_above_hull_meV_per_atom": 80, "magnetic_order": "none"}, "notes_on_the_results": {"notes": ["The remaining notes are on the crystal's structure and ground state.", "Another structure of this formula, one built by analogy with a form of CuScSe₂, in space group C2/m, lies 77 meV per atom below the crystal."]}, "run_times": {"this_property": ["Our DFT code, r²SCAN single point with Bader charges (8 atoms, 245 k-points): 31 s on 16 vCPUs (Intel Xeon)."]}}